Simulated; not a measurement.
{"formula": "C12H18Cl2N2O2", "space_group": "P-1", "property": "refractive index and optical absorption", "method": {"name": "r²SCAN+rVV10 by independent particles, moved to HSE06's gap, without excitons, local fields, phonons or spin–orbit coupling", "program": "dft", "known_error": "In our tests on three crystals of molecules or rare-gas atoms the refractive index was 6 to 9% too high, partly because their relaxed cells are denser than the measured ones."}, "notes": ["Local fields, which are strong in a molecule or a molecular ion, would lower the index most along its bonds, and can halve the birefringence, though they hardly changed a carbonate's.", "The onsets rest on HSE06's gap, which is too narrow in such crystals, and leave out excitons, which lower a real edge and so take back much of that error, or reverse it. In our two tests, that gap lay 0.3 and 0.4 eV above the measured edge of absorption.", "Coordinates of k are in the reciprocal axes of the conventional cell.", "The remaining notes are on the crystal's structure and ground state.", "In a crystal of molecules, the gap in r²SCAN+rVV10 was typically 35 to 45% narrower than by G₀W₀ in our tests."], "structure": {"cell": {"a": 5.317, "b": 7.073, "c": 9.62, "alpha": 105.28, "beta": 101.75, "gamma": 97.45}, "sites": [["C", "2i", 0.0138, 0.3995, 0.4512], ["C", "2i", 0.1323, 0.6013, 0.8051], ["C", "2i", 0.3149, 0.6576, 0.9398], ["C", "2i", 0.3896, 0.1717, 0.1653], ["C", "2i", 0.4204, 0.7714, 0.7024], ["C", "2i", 0.4421, 0.2281, 0.0447], ["H", "2i", 0.0112, 0.7178, 0.4962], ["H", "2i", 0.0609, 0.4902, 0.2176], ["H", "2i", 0.1679, 0.1223, 0.6862], ["H", "2i", 0.1269, 0.8814, 0.3138], ["H", "2i", 0.2051, 0.4101, 0.4264], ["H", "2i", 0.2049, 0.0812, 0.1593], ["H", "2i", 0.2695, 0.6151, 0.0335], ["H", "2i", 0.2966, 0.1821, 0.9388], ["H", "2i", 0.4463, 0.812, 0.6042], ["O", "2i", 0.0202, 0.0542, 0.7121], ["N", "2i", 0.1873, 0.66, 0.6904], ["Cl", "2i", 0.462, 0.7299, 0.3341]], "relaxed_in": "r²SCAN+rVV10", "starting_structure": "a measured one from the Crystallography Open Database"}, "values": {"refractive_index_at_long_wavelengths": 1.72, "electronic_permittivity": 2.97, "refractive_index_at_589_nm": 1.75, "refractive_index_at_589_nm_by_polarisation": {"at 33° from b": 1.56, "at 18° from c": 1.84, "at 40° from a": 1.86}, "birefringence_at_long_wavelengths": 0.274, "birefringence_at_589_nm": 0.303, "abbe_number": 27, "onset_of_direct_absorption_at_1_per_μm_eV": 4.11, "onset_above_band_gap_eV": 0.13, "onset_of_direct_absorption_at_10_per_μm_eV": 5.29, "direct_absorption_at_589_nm_per_μm": 0, "efficiency_of_an_ideal_solar_cell_0.5_μm_thick_by_direct_absorption_percent": 0.0}, "ground_state": {"method": "r²SCAN+rVV10", "program": "dft", "energy_above_hull_meV_per_atom": 183, "magnetic_order": "none"}, "notes_on_the_results": {"notes": ["Every transition is moved up by 0.97 eV, which makes the least direct gap 4.03 eV, as in HSE06. The band gap in HSE06 is 3.98 eV, and without phonons nothing is absorbed between the two.", "The transition across r²SCAN+rVV10's least direct gap, at the zone-boundary point k = (0, 0.5, 0), is weak: its Kane energy 2|p|²/m is 0.04 eV, as a mean over polarisations. The first transition at that point whose mean Kane energy is 1 eV or more lies 1.55 eV higher.", "Some polarisation reaches 1 per μm at 4.05 eV, and at 4.16 eV all of them do, a spread of 0.11 eV. The first polarisation lies at 35° from b and the last at 18° from c, 73° apart.", "Up to 11 eV, the mean ε₂, smoothed by 0.1 eV, has peaks of 0.81 at 4.4 eV, 3.5 at 5.8 eV and 1.5 at 9.0 eV.", "The mean indices, the absorption, its onsets and the efficiency are from n and k averaged over the three principal polarisations, whose permittivities are the eigenvalues of the complex tensor. The electronic permittivity is the mean of those eigenvalues in the static limit, and so needn't be the mean index squared.", "The remaining notes are on the crystal's structure and ground state.", "Its volume ends 7% smaller than in the measured structure from which it began. The calculation leaves out thermal and zero-point expansion."]}, "run_times": {"this_property": ["HSE06 single point with band energies (36 atoms, 20 k-points, bands at 6 k-points): 16 s on 16 vCPUs (AMD EPYC).", "r²SCAN+rVV10 single point with independent-particle optics (36 atoms, 60 k-points, 30-point k-mesh for the optics, 135 bands, k·p interpolation between the k-points): 30 s on 16 vCPUs (AMD EPYC).", "r²SCAN+rVV10 single point with independent-particle optics (36 atoms, 60 k-points, 1 k-point for the optics, 50 empty bands): 30 s on 16 vCPUs (Intel Xeon).", "Together these used 20 vCPU-minutes."]}}